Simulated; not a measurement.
{"formula": "Ba3S4I2", "space_group": "C2/c", "property": "surface energy and band edges", "of": {"face": "(0 0 1)", "terminations": ["2 S, with I at 0.61 Å beneath it as cut", "I, with S at 0.19 Å beneath it as cut"]}, "method": {"name": "r²SCAN+rVV10 on a slab", "program": "dft"}, "notes": ["The cut breaks 8.1 Ba–S (3.13 to 3.23 Å), 5.4 Ba–I (3.52 to 3.70 Å) and 1.4 S–S (2.10 Å) bonds per nm², for the two new faces together.", "The slab's two sides differ, so its energy and stress are their means, and any pair of numbers is in the order of the terminations.", "The slab is bare and stoichiometric. A learned potential (PET-OMat) chose its cut.", "The values leave out spin–orbit coupling.", "The remaining notes are on the crystal's structure and ground state.", "The gap in r²SCAN+rVV10 is typically 20 to 30% too narrow, by our tests."], "caution": "Some of these results are doubtful; see the notes after them.", "structure": {"cell": {"a": 14.568, "b": 10.126, "c": 8.216, "beta": 101.91}, "sites": [["Ba", "4e", 0, 0.1776, 0.25], ["Ba", "8f", 0.1725, 0.4114, 0.7408], ["S", "8f", 0.0335, 0.4078, 0.9959], ["S", "8f", 0.2014, 0.2901, 0.4001], ["I", "8f", 0.1328, 0.0983, 0.9239]], "relaxed_in": "r²SCAN+rVV10", "starting_structure": "a calculated one from the Open Quantum Materials Database", "slab": {"atoms": 54, "thickness_A": 24.1, "surface_cell": {"a": 8.87, "b": 8.87, "gamma": 110.4}}}, "values": {"mean_surface_energy_J_per_m2": null, "ionisation_energy_eV": null, "electron_affinity_eV": null}, "ground_state": {"method": "r²SCAN+rVV10", "program": "dft", "energy_above_hull_meV_per_atom": 0, "magnetic_order": "none"}, "notes_on_the_results": {"notes": ["As cut, the slab has an electric field inside, from a polar cut or from charge that passes between its sides, and it wasn't relaxed. Another termination of this face needn't have one. Such a field tilts a slab's levels, and makes its energy depend on its thickness. So its figures are unreliable, and none is given as a value."], "on_the_method": {"known_error": "None applies, since it gives no value."}}, "run_times": {"this_property": ["The learned potential PET-OMat, first guess at the structure, which DFT may not use (18 atoms): 12 s on 4 vCPUs (AMD EPYC).", "The learned potential PET-OMat, screening and relaxations of candidate slabs, 3 runs (at most 128 atoms): from 1.9 min (1 face) to 11 min (14 faces) on 16 vCPUs (AMD EPYC), summing to 15 min.", "r²SCAN+rVV10 single point, 18 runs: from 11 s (36 atoms, 18 k-points) to 7.9 min (108 atoms, 20 k-points, cell with vacuum) on 16 vCPUs (AMD EPYC), summing to 24 min.", "r²SCAN+rVV10 single point, 2 runs (18 atoms): 19 s (3×3×3 k-mesh) and 21 s (24 k-points) on 4 vCPUs (AMD EPYC).", "r²SCAN+rVV10 relaxation in a fixed cell, 6 runs (cell with vacuum): from 29 s (36 atoms, 4 k-points, 7 steps) to 72 s (108 atoms, 2 k-points, 5 steps) on 16 vCPUs (AMD EPYC), summing to 4.5 min.", "r²SCAN+rVV10 single point with band energies, 3 runs (cell with vacuum): from 1.7 min (54 atoms, 9 k-points, bands at 20 k-points) to 5.2 min (108 atoms, 6 k-points, bands at 17 k-points) on 16 vCPUs (AMD EPYC), summing to 8.8 min.", "r²SCAN+rVV10 single point with band energies, 2 runs (18 atoms, bands at 1 k-point): 17 s (12 k-points) and 19 s (18 k-points) on 4 vCPUs (AMD EPYC).", "HSE06 single point with band energies (18 atoms, 18 k-points, bands at 2 k-points): 22 s on 32 vCPUs (AMD EPYC).", "HSE06 single point, 3 runs (cell with vacuum): from 66 s (36 atoms, 4 k-points) to 2.5 min (72 atoms, 2 k-points) on 16 vCPUs (AMD EPYC), summing to 5.0 min.", "Together these used 16 vCPU-hours.", "These runs were for 5 cuts of its faces together."]}}